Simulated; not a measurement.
{"material": "amorphous Si₆₁Al₁₅Mg₁₃B₁₁ oxynitride with 45% N", "nominal_atomic_percent": {"Al": 6.2, "B": 4.54, "Mg": 5.37, "N": 26.41, "O": 32.28, "Si": 25.2}, "how_its_cells_were_made": "The learned potential PET-MAD-S 1.6 cooled 6 melts of about 101 atoms (starting temperature 4000 to 4300 K) at 110 to 120 K/ps, with its pressure corrected to DFT's, to 45% of their starting temperature, and then to 300 K in a few ps. VASP, in r²SCAN+rVV10 without spin, then relaxed each glass's atoms and volume at 0 K. Springs kept the hot anions from pairing. So fast a quench leaves more disorder than a real glass has, and the composition may really crystallise or unmix.", "caution": "Some of these results are doubtful; see the notes after them.", "cell": "Number 4 of 6. One cell's values scatter about the glass's.", "atoms_in_the_cell": {"Al": 7, "B": 4, "Mg": 6, "N": 27, "O": 32, "Si": 25}, "structure": {"method": "A learned potential's quench, last relaxed in r²SCAN+rVV10 by our DFT code.", "cubic_cell_side_angstrom": 10.506, "positions_angstrom": {"Al": [[2.96, 0.81, 10.27], [7.94, 9.89, 8.76], [0.56, 7.09, 4.54], [0.43, 6.24, 8.62], [3.76, 6.71, 4.95], [6.29, 4.54, 9.68], [3.23, 7.87, 8.06]], "B": [[4.2, 2.3, 7.59], [0.85, 0.5, 1.78], [4.4, 8.81, 5.49], [0.51, 4.99, 6.29]], "Mg": [[6.04, 6.38, 1.45], [5.85, 8.85, 2.88], [8.09, 6.35, 4.37], [6.72, 7.62, 7.55], [0.89, 8.08, 0.09], [2.31, 3.82, 8.59]], "N": [[10.28, 1.43, 1.07], [1.3, 5.07, 2.36], [4.82, 8.81, 8.46], [3.5, 1.07, 4.14], [0.17, 5.25, 4.99], [0.34, 1.4, 6.16], [1.3, 7.89, 8.52], [6.53, 0.02, 9.88], [4.26, 3.61, 8.16], [1.6, 1.42, 9.03], [5.06, 1.23, 8.0], [4.78, 10.12, 5.86], [4.58, 5.22, 5.66], [7.32, 8.18, 9.43], [5.15, 8.26, 0.83], [7.23, 7.32, 2.8], [0.98, 0.36, 3.3], [8.97, 0.63, 4.72], [5.09, 2.55, 5.2], [6.3, 0.22, 3.62], [2.27, 6.96, 4.0], [10.44, 2.83, 3.55], [2.96, 2.05, 6.75], [8.53, 9.82, 2.18], [6.91, 2.81, 9.43], [6.21, 5.48, 7.96], [0.9, 4.86, 7.53]], "O": [[5.25, 4.62, 0.61], [9.31, 10.21, 9.79], [4.04, 5.82, 2.38], [5.79, 4.31, 3.18], [2.19, 0.96, 1.42], [3.55, 6.14, 8.17], [4.86, 8.07, 4.43], [3.48, 3.15, 2.25], [2.43, 7.46, 1.27], [7.4, 5.73, 0.05], [1.84, 9.99, 7.14], [8.44, 4.02, 7.47], [9.67, 9.74, 7.32], [9.26, 6.56, 8.82], [4.45, 1.64, 0.0], [9.6, 4.06, 1.29], [8.12, 1.96, 2.51], [8.32, 1.34, 7.5], [3.5, 9.55, 2.48], [6.97, 9.68, 7.24], [9.65, 2.67, 9.23], [7.15, 4.5, 5.31], [1.26, 3.47, 10.5], [9.25, 7.61, 0.81], [2.26, 3.59, 4.65], [7.95, 6.61, 6.31], [0.74, 5.92, 10.38], [0.48, 9.71, 1.15], [9.75, 7.49, 3.45], [3.55, 7.98, 6.26], [2.91, 9.54, 10.36], [0.41, 8.0, 5.97]], "Si": [[2.49, 6.32, 2.5], [4.56, 4.21, 2.04], [0.64, 8.87, 7.27], [5.15, 0.84, 4.65], [0.41, 2.13, 10.01], [8.65, 8.04, 2.35], [5.37, 10.15, 7.46], [3.55, 8.7, 1.07], [9.51, 2.67, 2.14], [5.62, 4.12, 4.8], [8.31, 6.98, 10.04], [4.59, 5.1, 7.44], [9.31, 0.6, 6.41], [0.07, 1.31, 4.42], [5.77, 1.5, 9.57], [0.58, 4.69, 0.88], [3.33, 2.46, 5.12], [1.67, 1.1, 7.27], [2.66, 0.38, 2.95], [7.89, 0.51, 3.33], [8.25, 2.72, 8.42], [9.47, 10.32, 0.85], [0.96, 4.18, 3.85], [7.47, 5.15, 6.83], [5.85, 8.95, 9.92]]}}, "density": {"method": "The volume that VASP's r²SCAN+rVV10 gave after the learned potential's quench.", "known_error": "It was 4% from the measured density (root mean square) in 45 oxide glasses and dense films.", "g_per_cm3": 2.82}, "thermal_conductivity": {"method": "Calculated by the harmonic theory of Allen and Feldman, in r²SCAN+rVV10 without spin, by our plane-wave PAW DFT code. That relaxed the cell's atoms again at its volume, to 0.003 eV/Å, and found its force constants by perturbation theory, at 500 eV and Γ. They were interpolated to 4×4×4 wavevectors, with the long-ranged forces of the Born charges. A mode's diffusivity sums its couplings to the others by the heat flux, and we gave that sum's delta function a Gaussian's standard deviation of 1.6 meV, which is four spacings of the lower half of the modes. The modes have Bose–Einstein statistics, and the structure is frozen at every temperature. Anharmonicity, the long free paths of sound waves, any electrons' heat and a film's interfaces are left out.", "known_error": "It usually reads low, and it failed its check on films. For about 55 bulk oxide glasses at room temperature, it gave a median 0.8 of the measured value, and 0.65 to 1.1 for eight in ten. About a quarter of those were measured as diffusivities, which we multiplied by our own heat capacities. For 19 oxide and nitride films the median was 0.8 too, but that range was 0.5 to 1.6, and it predicted the changes between one laboratory's films no better than assuming none. In–Zn and In–Ga–Zn oxides read 0.45 to 0.75, and no oxide of Hf or Zr could be checked. Other temperatures are nearly unchecked, and the cold values can be much lower still, as Si₃N₄'s was at 100 K.", "at_300_k_w_per_m_k": 1.15, "along_x_y_and_z_at_300_k_w_per_m_k": [1.04, 1.22, 1.2], "by_temperature_w_per_m_k": {"100 K": 0.478, "150 K": 0.731, "200 K": 0.916, "250 K": 1.05, "300 K": 1.15, "400 K": 1.28, "500 K": 1.36, "600 K": 1.42}}, "dielectric_response": {"method": "Perturbation theory in r²SCAN+rVV10 by our DFT code, on a shifted 2×2×2 mesh, with the ions' part from the harmonic modes at Γ. One soft mode can dominate that part in a cell.", "known_error": "These weren't themselves checked against measurements. In 356 oxide cells both constants were a median 2% above those of a method in VASP, whose static constant erred by about 25% against measured oxides. That one was 1.6 to 1.8 times too high for five of nine films with much La or Zr, and only 0.4 to 0.6 of the four highest measured constants, those of Nb₂O₅, SrTa₂O₆, LaLuO₃ and a bismuth borate.", "electronic_dielectric_constant": 3.15, "static_dielectric_constant": 8.31, "mean_born_charges_e": {"Al": 2.8, "B": 1.91, "Mg": 2.08, "N": -2.19, "O": -1.86, "Si": 3.15}}, "notes_on_the_results": {"caution": ["In this cell, as last relaxed in r²SCAN+rVV10 by our DFT code, boron has only two neighbours within 2 Å at 1 of 4 sites. The learned potential's fast quench often leaves such atoms, which a real glass needn't have. In r²SCAN+rVV10, cells with them typically have a harmonic mode at 1,800 to 2,100 cm⁻¹, which cells without them lack."]}, "run_times": ["r²SCAN+rVV10 relaxation, perturbation theory with a field and Allen–Feldman sums in our DFT code (101 atoms): 415 s on 16 vCPUs (AMD EPYC)."]}